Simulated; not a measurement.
{"what": "One Xe atom of 6.8 eV hits bare Pt(111), at 45° from the normal, as an ion from a plasma would", "aimed_at": "point 15 of an evenly scattered sequence, travelling at 88° from the x axis", "series": "Other records change one of the energy, the projectile, the angle, the aim and the surface.", "method": "Born–Oppenheimer dynamics on r²SCAN forces from plane-wave PAW DFT in VASP, at a cutoff of 400 eV, with the PAW files Pt and Xe_GW, the Γ point, Gaussian smearing of 0.2 eV and no dipole correction. Our script moved the atoms by velocity Verlet, with a varying time step. The slab was relaxed in r²SCAN, to forces of 0.02 eV/Å, and starts at rest, with no thermal or zero-point motion. The Xe arrives as a neutral atom with 6.8 eV far from the surface, and stands for an ion that has been neutralised on its way in. The atoms at the slab's back are on weak springs, with friction and a mass of at least 16 daltons, so that they take up the shock as a deep solid would. Atoms over 5.5 Å to the side of the first contact have a weaker friction, which takes up what would have spread sideways, unless the projectile has touched them or they're off their sites. Spin-polarised states are tried as atoms come loose, but only for H and for those with two or more unpaired electrons when free, and not always for fast ones, which can be taken out from 1 Å beyond a bond's length. If a trial's state is lower, and the atom or group that gains the moment is loose, that gets the difference back as motion, having been pulled back by too high a state. Otherwise the difference is lost. Whatever comes clear of the slab is taken out of the cell, and its energy is corrected for the rest of its way by calculating it and the slab apart. The run ends 60 fs after the last atom had 1 eV or was on its way out, or at a limit of time or steps. It goes on for up to 510 fs after the hardest collision while a halogen, or a projectile heavier than He, is driven in and most of the energy is potential, since it may then rebound. If a bond has changed, an atom other than H is over 2 Å from its place, or the slab has gained or lost an atom, it's then relaxed with its back held, which is a sudden quench.", "surface": "The slab was cut from the bulk crystal, with 5 atomic layers. The lowest 2 are held at the bulk's places. For this impact it was repeated sideways, to 2.33 times the area. The cell is Pt₁₄₀, over 187 Å², and 9.0 Å thick. Here only 28 atoms count as its back, and the rest are free.", "known_errors": "This is one trajectory, and no yield or mean. The first collision changes smoothly with the aim and the energy, but what leaves and what damage stays can change wholly with a shift of a few tenths of an Å, as a real surface's vibrations would bring. The surface is undamaged, where one under a plasma is soon disordered. The electrons stay in their ground state, so an ion's neutralisation energy and any heating of the electrons are left out. The usual cells' sizes and frictions were tested with the learned potential NEP89 and a ZBL repulsion, on 780 impacts of Ar at 25 to 75 eV on 13 surfaces, against cells of about 800 to 1,500 atoms, which for the amorphous ones were wider but no deeper. The projectile's fate was the same in 97%, and the energy that it kept differed by a mean 0.4% of the impact's. Where either cell lost an atom off its top, both lost as many in about 70%. The counts of broken bonds differed by 28% of their mean. In r²SCAN this method passed our check against measured scattering and trapping of noble gases on Pt and W, which doesn't test damage or sputtering. For Xe of 4 to 14 eV on Pt(111), the 89 of 96 trajectories that left at the measured angles lost a mean 47% of their energy, against 53% measured at 800 K (Rettner, Barker and Bethune, Phys. Rev. Lett. 67, 2183 (1991), read off a later replot). Their mean error was 11% of the loss, and 34% of its larger changes, of which 94% had the right sign. That met the mark that we had set beforehand. Of He atoms of 8, 15 and 25 eV on W(100), in a narrower cell of 64 atoms with the c(2×2) reconstruction, 0 of 32, 4 of 32, 9 of 32 weren't reflected, which a thin slab and a short run overstate, against 1%, 6%, 20% measured (van Gorkum and Kornelsen, Radiat. Eff. 52, 25 (1980)). That met the mark that we had set beforehand.", "depths": "Depths count down from the host's top, which is the highest atom of its own elements in the slab at rest, outside any loose molecule, and are negative above that. Bonds are judged by distance.", "first_atoms_near_the_line_of_flight_in_r²SCAN": [{"atom": "Pt", "depth_Å": 0.0, "off_the_line_by_Å": 0.92, "bonded_to": "9 Pt", "its_shortest_bond_Å": 2.77, "Bader_charge_e": -0.05}, {"atom": "Pt", "depth_Å": 0.0, "off_the_line_by_Å": 1.05, "bonded_to": "9 Pt", "its_shortest_bond_Å": 2.77, "Bader_charge_e": -0.05}, {"atom": "Pt", "depth_Å": 2.33, "off_the_line_by_Å": 1.75, "bonded_to": "12 Pt", "its_shortest_bond_Å": 2.77, "Bader_charge_e": 0.04}, {"atom": "Pt", "depth_Å": 2.33, "off_the_line_by_Å": 1.73, "bonded_to": "12 Pt", "its_shortest_bond_Å": 2.77, "Bader_charge_e": 0.04}], "outcome_in_r²SCAN": "The Xe is reflected, and keeps 3.37 eV (49.5% of its energy). Nothing else leaves within 375 fs. No bond is left broken or new.", "the_trajectory_in_r²SCAN": {"fs": 375, "steps": 74, "the_projectile's_greatest_depth_Å": -1.95, "its_closest_approaches_Å": {"Pt": 2.12}, "what_came_clear": [{"what": "Xe", "through": "the top", "clear_after_fs": 315, "kinetic_energy_far_away_eV": 3.37, "degrees_from_the_normal": 47, "turned_by_degrees": 88, "cost_of_the_rest_of_its_way_when_taken_out_eV": 0.03}], "greatest_kinetic_energy_of_one_of_the_slab's_atoms_eV": {"Pt": {"in_the_trajectory": 2.25, "from_a_head-on_collision_of_two_free_atoms": 6.54}}, "where_the_energy_is_at_the_end_eV": {"the_motion_of_all_that_left": 3.37, "the_motion_of_all_that_stayed": 1.49, "potential_energy": 1.32, "taken_up_by_friction": 0.61, "lost_by_the_total's_error": 0.02}, "some_steps": {"columns": ["fs", "the projectile's depth, Å", "its kinetic energy, eV", "its nearest atom, Å", "the slab's kinetic energy, eV", "the potential energy, eV"], "rows": [[1.3, -4.42, 6.85, "Pt 4.44", 0.0, -0.06], [24.0, -3.9, 6.89, "Pt 3.91", 0.0, -0.1], [44.4, -3.44, 6.92, "Pt 3.50", 0.0, -0.12], [64.9, -2.98, 6.83, "Pt 3.17", 0.0, -0.04], [85.6, -2.52, 6.44, "Pt 2.82", 0.01, 0.34], [107.4, -2.1, 4.83, "Pt 2.27", 0.11, 1.82], [123.1, -1.95, 2.4, "Pt 2.12", 1.11, 3.3], [140.4, -2.03, 2.6, "Pt 2.38", 2.43, 1.72], [199.7, -2.86, 3.45, "Pt 3.55", 1.52, 1.79], [228.5, -3.31, 3.49, "Pt 3.72", 1.15, 2.1], [257.2, -3.76, 3.46, "Pt 3.99", 1.38, 1.83], [315.1, -4.65, 3.4, "Pt 4.79", 1.58, 1.48], [357.1, null, null, null, 1.58, 1.32]]}}, "the_hardest_collision": {"about": "The step with the greatest force on the projectile, before anything had left. Its potential energy counts from the slab at rest and the projectile far away, and is a single point in each method on r²SCAN's structures. ", "fs": 123.1, "depth_Å": -1.95, "nearest_atom": "Pt", "distance_Å": 2.12, "r²SCAN_force_eV_per_Å": 14.1, "the_projectile's_kinetic_energy_eV": 2.4, "potential_energy_eV": {"r²SCAN": 3.32, "r²SCAN+rVV10": 2.98, "PBEsol": 2.8, "RPBE": 4.12}, "the_methods'_spread": "1.32 eV, which is 19% of the impact's energy"}, "starting_structure": {"about": "36 atoms at and beneath the first contact, relaxed in r²SCAN. All places are in Cartesian Å, with x and y from the aim, and z from the host's top. The line of flight crosses x = y = 0 at z = 2.00.", "cell": [[14.422, 2.776, 0.0], [-9.615, 11.102, 0.0], [0.0, 0.0, 23.0]], "atoms": ["Pt 0.16 -2.07 0.00", "Pt -2.25 -0.68 0.00", "Pt 2.56 -3.46 0.00", "Pt 0.16 -4.84 0.00", "Pt -2.24 2.09 0.00", "Pt 2.56 2.09 0.00", "Pt -4.65 0.71 0.00", "Pt 4.96 0.71 0.00", "Pt 2.56 -6.23 0.00", "Pt 0.16 0.71 0.00", "Pt 2.56 -0.68 0.00", "Pt -2.25 -3.46 0.00", "Pt 0.16 3.48 0.00", "Pt -4.65 -2.07 0.00", "Pt 4.97 -2.07 0.00", "Pt -2.25 -6.23 0.00", "Pt -0.64 -0.68 -2.33", "Pt 1.76 -2.07 -2.33", "Pt -0.64 -3.46 -2.33", "Pt 1.76 0.71 -2.33", "Pt -3.04 -2.07 -2.33", "Pt -0.64 2.10 -2.33", "Pt -3.05 0.71 -2.33", "Pt 1.76 -4.84 -2.33", "Pt 4.17 -0.68 -2.33", "Pt -3.05 -4.84 -2.33", "Pt 4.17 -3.45 -2.33", "Pt 1.76 3.48 -2.33", "Pt -0.64 -6.23 -2.33", "Pt 4.17 2.10 -2.33", "Pt 0.96 -0.68 -4.62", "Pt -1.44 -2.07 -4.62", "Pt -1.44 0.71 -4.62", "Pt 0.96 -3.45 -4.62", "Pt 0.96 2.10 -4.62", "Pt 3.36 -2.06 -4.62"]}, "run_times": ["r²SCAN relaxation in VASP (140 atoms): 4,048 s on 32 vCPUs (AMD EPYC).", "single points of a free atom or molecule in VASP, in several spin states (r²SCAN) (1 atoms): 139 s on 16 vCPUs (AMD EPYC).", "a leg of a r²SCAN trajectory in VASP, 2 runs (141 atoms): 2,821 to 12,683 s each on 32 vCPUs (AMD EPYC, Intel Xeon).", "single points in VASP (r²SCAN, r²SCAN+rVV10, PBEsol, RPBE), 2 runs (140 to 141 atoms): 1,139 to 1,284 s each on 32 vCPUs (AMD EPYC, Intel Xeon).", "single points of a free atom or molecule in VASP, in several spin states (r²SCAN, r²SCAN+rVV10, PBEsol, RPBE) (1 atoms): 111 s on 16 vCPUs (AMD EPYC).", "r²SCAN single point in VASP, with Bader's charges by critic2 (140 atoms): 1,088 s on 32 vCPUs (Intel Xeon)."]}